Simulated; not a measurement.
{"formula": "Hg3VS2F6", "space_group": "C2/m", "property": "Bader charges", "method": {"name": "r²SCAN+U+rVV10 (U = 1 eV on V), with Bader's analysis of the density", "program": "our DFT code", "known_error": "In our tests on over 100 crystals, our DFT code's and VASP's mean charges of an element differed by 0.01 e in the median, and by about 0.3 e at most, in perchlorates, where our DFT code's match a calculation with all the electrons."}, "notes": ["Sites are numbered by element in the order of the structure's list, and are given only where an element's atoms differ by 0.05 e or more.", "A Bader charge is not an oxidation state: in a salt it's usually smaller, and in an alloy it also counts how the atoms share the space.", "Our own script averages the atoms' charges, and gives any maximum of the density on a bond between two like atoms of a non-metal or metalloid to those atoms.", "The values leave out spin–orbit coupling.", "The remaining notes are on the crystal's structure and ground state.", "In our tests on five chlorides and bromides, the gap in r²SCAN with a U was up to 1.5 eV too narrow. We have tested no fluoride, whose gap may be several eV too narrow.", "r²SCAN+U+rVV10 can choose the wrong magnetic order, or give one to a crystal that really has none.", "A U can give moments to a compound with one d electron that really has none, as it does the metal SrVO₃, and VO₂, whose ions really pair.", "With a U, an order of the d orbitals can distort a crystal far more than it really does."], "caution": "The crystal's structure or ground state is in some doubt; see the notes after the results.", "structure": {"cell": {"a": 12.668, "b": 7.447, "c": 4.634, "beta": 110.16}, "sites": [["Hg", "2a", 0, 0, 0], ["Hg", "4f", 0.25, 0.25, 0.5], ["V", "2b", 0, 0.5, 0], ["S", "4i", 0.1364, 0, 0.5131], ["F", "4i", 0.4136, 0, 0.6006], ["F", "8j", 0.0937, 0.3184, 0.9389]], "relaxed_in": "r²SCAN+U+rVV10 (U = 1 eV on V)", "starting_structure": "a calculated one, made by putting other elements into a structure from the Materials Project or the Crystallography Open Database and relaxing it with the learned potential PET-OMat"}, "values": {"mean_charges_e": {"Hg": 0.83, "V": 2.43, "S": -0.37, "F": -0.7}, "charges_of_unlike_sites_e": {"F1": -0.66, "F2": -0.72}, "mean_basin_volumes_Å3": {"Hg": 22.3, "V": 6.5, "S": 23.9, "F": 13.9}}, "ground_state": {"method": "r²SCAN+U+rVV10", "program": "our DFT code", "energy_above_hull_meV_per_atom": 0, "magnetic_order": "ferromagnetic", "kind_of_order_is_decided_in_this_method": false}, "notes_on_the_results": {"notes": ["The remaining notes are on the crystal's structure and ground state.", "The crystal's relaxation moved far from the starting structure.", "The crystal's relaxation began in space group R-3m with 12 atoms in the primitive cell, and didn't keep that symmetry.", "The magnetic order is undecided, since the lowest states are too close to rank with confidence."]}, "run_times": {"this_property": ["Our DFT code, r²SCAN+U+rVV10 single point with Bader charges (12 atoms, 192 k-points, spin-polarised): 28 s on 16 vCPUs (AMD EPYC)."]}}